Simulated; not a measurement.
{"formula": "ZrPdIn2", "space_group": "Cmcm", "property": "plasma frequency and Fermi velocity", "method": {"name": "r²SCAN", "program": "The DFT code and BoltzTraP2 26.3.1", "known_error": "In our tests on 28 metals, its plasma frequencies missed the measured ones by 13% in the median and were mostly too high, most of all in the magnets Fe and FeSn, at 1.7 and 2.6 times the measured."}, "notes": ["BoltzTraP2 interpolated the bands from 228 irreducible k-points. The sums over the Fermi surface are at 300 K, without spin–orbit coupling. The plasma frequency is Drude's, unscreened. All electrons are taken to have one mean free path λ, which isn't calculated. Correlations that make electrons heavier are left out."], "values": {"plasma_frequency_eV": 3.43, "rms_fermi_velocity_1e5_m_per_s": 3.74, "resistivity_times_mean_free_path_1e-16_ohm_m2": 18.6, "lowest_plasma_frequency_eV": 2.91, "highest_plasma_frequency_eV": 3.86, "resistivity_times_mean_free_path_along_best_axis_1e-16_ohm_m2": 14.6, "resistivity_times_mean_free_path_along_worst_axis_1e-16_ohm_m2": 24.3}, "structure": {"cell": {"a": 4.424, "b": 10.48, "c": 7}, "sites": [["Zr", "4c", 0, 0.0731, 0.25], ["Pd", "4c", 0, 0.7985, 0.25], ["In", "8f", 0, 0.3675, 0.0422]], "relaxed_in": "r²SCAN", "starting_structure": "a calculated one from the Alexandria database"}, "ground_state": {"method": "r²SCAN", "program": "dft", "energy_above_hull_meV_per_atom": 81, "magnetic_order": "none"}, "notes_on_the_results": {"notes": ["The plasma frequency is 3.86 eV along b, 3.44 along a and 2.91 along c, with a root mean square of 3.43. On their own k-mesh, these sums have 0.65 states per eV and atom at the Fermi level.", "The resistivity times λ is 14.6 × 10⁻¹⁶ Ω m² along b, 19.3 along a and 24.3 along c, with a harmonic mean of 18.6."]}, "run_times": {"this_property": ["r²SCAN single point with band energies (8 atoms, 300 k-points, bands at 102 k-points): 20 s on 4 vCPUs (Intel Xeon).", "r²SCAN single point with band energies, 2 runs (8 atoms, 300 k-points): 14 s (bands at 228 k-points) and 31 s (bands at 320 k-points) on 16 vCPUs (Intel Xeon).", "BoltzTraP2, band interpolation and Boltzmann transport, 2 runs (8 atoms, 5 bands): 4 s (102 irreducible k-points) and 4 s (228 irreducible k-points) on 4 vCPUs (AMD EPYC).", "Together these used 14 vCPU-minutes."]}}